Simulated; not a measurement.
{"formula": "Bi3AsTe6", "space_group": "R3m", "property": "relaxed structure and formation energy", "method": {"name": "r²SCAN+rVV10", "program": "dft", "known_error": "On layered crystals in our tests, it missed measured formation enthalpies by 0.08 eV per atom and volumes by 1.9% on average. Its competing phases and elements may have used one too. Put on one zero, their energies agreed within 0.13 meV per atom in nine of ten, but about one magnetic run in fifty ended in another state."}, "notes": ["A learned potential took the relaxation's first steps, and DFT finished it. No distortion of lower symmetry was looked for, except any that an order of spins or orbitals brings, so the crystal may be unstable against one.", "The hull is built from a list of measured and predicted phases of these elements, in the same method. Most of those were relaxed by a learned potential and then loosely by DFT, which in a few left the potential's cell as it was.", "Without spin–orbit coupling, which lowers free atoms of Tl, Pb, Bi and Po, the cohesive energy is too high.", "A label such as Bi1 counts that element's sites, in the structure's order.", "The formation energy is relative to rhombohedral Bi, grey As and trigonal Te.", "Our list of phases has no other structure of this formula, so none was compared.", "Without spin–orbit coupling, the gap in r²SCAN+rVV10 of a compound of Pb, Bi or Po can be far wider than the real one, as it is in PbTe and Bi₂Te₃.", "With spin–orbit coupling a gap in r²SCAN+rVV10 is usually too narrow, so it needn't be nearer the real one than the gap without."], "caution": "Some of these results are doubtful; see the notes after them.", "structure": {"cell": {"a": 4.304, "c": 62.139}, "sites": [["Bi", "3a", 0, 0, 0], ["Bi", "3a", 0, 0, 0.1056], ["Bi", "3a", 0, 0, 0.506], ["As", "3a", 0, 0, 0.6049], ["Te", "3a", 0, 0, 0.2009], ["Te", "3a", 0, 0, 0.2998], ["Te", "3a", 0, 0, 0.4107], ["Te", "3a", 0, 0, 0.6952], ["Te", "3a", 0, 0, 0.8058], ["Te", "3a", 0, 0, 0.9148]], "relaxed_in": "r²SCAN+rVV10", "before_relaxation": {"source": "a calculated one, made by putting other elements into a structure from the Materials Project or the Crystallography Open Database and relaxing it with the learned potential PET-OMat", "space_group": "R3m", "cell": {"a": 4.37, "c": 63.386}, "sites": [["Bi", "3a", 0, 0, 0], ["Bi", "3a", 0, 0, 0.1057], ["Bi", "3a", 0, 0, 0.5047], ["As", "3a", 0, 0, 0.6067], ["Te", "3a", 0, 0, 0.1989], ["Te", "3a", 0, 0, 0.3006], ["Te", "3a", 0, 0, 0.4114], ["Te", "3a", 0, 0, 0.6946], ["Te", "3a", 0, 0, 0.8054], ["Te", "3a", 0, 0, 0.917]]}}, "values": {"formation_energy_eV_per_atom": -0.182, "energy_above_hull_meV_per_atom": 21, "cohesive_energy_eV_per_atom": 2.75, "band_gap_eV": 0.47, "gap_is_direct": true, "least_direct_gap_eV": 0.47, "density_g_per_cm3": 7.33, "volume_Å3_per_atom": 33.23, "magnetic_order": "none", "formation_energy_with_spin_orbit_eV_per_atom": -0.123, "band_gap_with_spin_orbit_eV": 0.0, "states_at_fermi_level_with_spin_orbit_per_eV_per_atom": null, "dimensions_of_bonding": 2, "is_polar": true, "nearest_neighbours_Å": {"As–Te": 2.88, "Bi–Te": 3.04}, "neighbours": {"Bi1, Bi2 and Bi3": "6 Te at 3.04 to 3.24 Å [BiTe₆ octahedron, angles 83 to 94°]", "As": "6 Te (3 at 2.88 and 3 at 3.04 Å)", "Te1, Te3 and Te4": "3 Bi at 3.04 to 3.05 Å", "Te2": "3 As at 3.04 Å and 3 Bi at 3.24 Å", "Te5": "6 Bi at 3.24 Å", "Te6": "3 As at 2.88 Å"}, "lowest_mixture_of_other_formulas": [{"formula": "Bi2Te3", "space_group": "R-3m", "share_of_atoms": 0.75, "formation_energy_eV_per_atom": -0.268, "structure_is_from": "the Materials Project"}, {"formula": "As2Te3", "space_group": "C2/m", "share_of_atoms": 0.25, "formation_energy_eV_per_atom": -0.007, "structure_is_from": "the Materials Project"}], "energy_above_that_mixture_meV_per_atom": 21}, "notes_on_the_results": {"notes": ["The values with spin–orbit coupling rest on a further run, with no atom moved. All the others leave it out. In our tests on four compounds of Pb, formation energies lay 0.12 eV per atom below measured enthalpies on average without the coupling, and 0.03 below with it. Its states at the Fermi level have no value with spin–orbit coupling, since the mesh of k-points doesn't resolve so few.", "With a gap as narrow as this crystal's, r²SCAN+rVV10 can put the wrong valley lowest, as it does in Ge.", "Through their 3 As, Te2 and Te6 each share edges with 3 Te, and corners with 9 Te (Te–As–Te 90 to 175°). That count leaves out Bi.", "The strongest bonds, judged by their lengths, form layers, and the shortest contact between those is Te–Te at 3.84 Å.", "No moments survive from a start with parallel spins.", "The band gap is direct, at Γ.", "With spin–orbit coupling any gap is at most 0.05 eV."]}, "run_times": {"relaxation_and_ground_state": ["The learned potential PET-MAD, first guess at the structure, which DFT may not use (10 atoms): 13 s on 4 vCPUs (Intel Xeon).", "r²SCAN+rVV10 single point, 2 runs (10 atoms, 49 k-points): 12 s and 13 s (spin-polarised) on 4 vCPUs (AMD EPYC).", "r²SCAN+rVV10 relaxation (10 atoms, 64 k-points, 6 steps): 16 s on 4 vCPUs (AMD EPYC 9R45).", "r²SCAN+rVV10 relaxation (10 atoms, 169 k-points, 4 steps): 12 s on 16 vCPUs (AMD EPYC).", "r²SCAN+rVV10 single point with band energies (10 atoms, 100 k-points, bands at 48 k-points): 12 s on 16 vCPUs (AMD EPYC).", "r²SCAN+rVV10 single point with band energies (10 atoms, 100 k-points, bands at 3 k-points): 15 s on 4 vCPUs (AMD EPYC).", "r²SCAN+rVV10+SOC single point with band energies, 2 runs (10 atoms, 49 k-points): 15 s (bands at 8 k-points) and 49 s (with a search for the band edges over many further k-points) on 16 vCPUs (AMD EPYC).", "r²SCAN+rVV10+SOC single point with density of states (10 atoms, 64 k-points, 512-point k-mesh for the density of states): 2.0 min on 16 vCPUs (AMD EPYC).", "Together these used 60 vCPU-minutes."]}}